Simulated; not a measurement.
{"formula": "Ag2CuF4", "space_group": "Cmmm", "property": "relaxed structure and formation energy", "method": {"name": "r²SCAN", "program": "dft", "known_error": "On oxides and halides in our tests, it missed measured formation enthalpies by 0.07 eV per atom and volumes by 1% on average. Its competing phases and elements may have used any of our builds. Put on one zero, their energies agreed within 0.13 meV per atom in nine of ten, but about one magnetic run in fifty ended in another state."}, "notes": ["A learned potential took the relaxation's first steps, and DFT finished it. No distortion of lower symmetry was looked for, except any that an order of spins or orbitals brings, so the crystal may be unstable against one.", "The hull is built from a list of measured and predicted phases of these elements, in the same method. Most of those were relaxed by a learned potential and then loosely by DFT, which in a few left the potential's cell as it was.", "In our tests the cohesive energies of 22 transition metals missed by 0.4 eV per atom on average, and a compound carries its elements' errors in proportion.", "A label such as F1 counts that element's sites, in the structure's order.", "The formation energy is relative to fcc Ag, fcc Cu and F₂ molecules.", "Without a U, r²SCAN can turn an insulating oxide or halide with moments into a metal.", "r²SCAN can give a metal moments that are too large, or that the real one lacks, and can choose the wrong order."], "caution": "Some of these results are doubtful; see the notes after them.", "structure": {"cell": {"a": 6.416, "b": 9.578, "c": 3.021}, "sites": [["Ag", "4i", 0, 0.16, 0], ["Cu", "2c", 0.5, 0, 0.5], ["F", "4f", 0.25, 0.25, 0.5], ["F", "4g", 0.3109, 0, 0]], "relaxed_in": "r²SCAN", "before_relaxation": {"source": "a calculated one from the Alexandria database", "space_group": "Cmmm", "cell": {"a": 6.332, "b": 10.348, "c": 3.103}, "sites": [["Ag", "4i", 0, 0.1679, 0], ["Cu", "2c", 0.5, 0, 0.5], ["F", "4f", 0.25, 0.25, 0.5], ["F", "4g", 0.3024, 0, 0]]}}, "values": {"formation_energy_eV_per_atom": -1.351, "energy_above_hull_meV_per_atom": 113, "cohesive_energy_eV_per_atom": 3.23, "band_gap_eV": 0.0, "states_at_fermi_level_per_eV_per_atom": 0.3, "unenhanced_sommerfeld_coefficient_mJ_per_K2_per_mol_of_atoms": 0.7, "density_g_per_cm3": 6.35, "volume_Å3_per_atom": 13.26, "magnetic_order": "ferromagnetic", "kind_of_order_is_decided_in_this_method": false, "net_moment_μB_per_formula_unit": 0.97, "dimensions_of_bonding": 3, "is_polar": false, "nearest_neighbours_Å": {"Cu–F": 1.94, "Ag–F": 2.37}, "neighbours": {"Ag": "6 F (4 at 2.37 and 2 at 2.52 Å) and 3 Ag (2 at 3.02 and 1 at 3.06 Å) [distorted AgF₆ trigonal prism]", "Cu": "4 F at 1.94 Å [CuF₄ square, angles 78 to 102°]", "F1": "4 Ag at 2.37 Å", "F2": "2 Cu at 1.94 Å (102° apart) and 2 Ag at 2.52 Å"}, "shortest_distances_of_other_pairs_Å": {"Cu–Cu": 3.02, "Ag–Cu": 3.59}, "lowest_mixture_of_other_formulas": [{"formula": "AgCuF3", "space_group": "P-1", "share_of_atoms": 0.714, "formation_energy_eV_per_atom": -1.578, "structure_is_from": "the Materials Project"}, {"formula": "AgF", "space_group": "P6_3/mmc", "share_of_atoms": 0.286, "formation_energy_eV_per_atom": -1.159, "structure_is_from": "our own calculations"}], "energy_above_that_mixture_meV_per_atom": 107}, "notes_on_the_results": {"notes": ["The states at the Fermi level are averaged over about 0.1 eV. Its bands overlap so little that this average may be what gives it most of them, so they and the Sommerfeld coefficient are only rough.", "Through its 6 F, Ag shares edges with 5 Ag, and corners with 4 Ag (Ag–F–Ag 180°) and 4 Cu. Through its 4 F, Cu shares edges with 2 Cu, and corners with 8 Ag.", "The crystal lies 113 meV per atom above another structure of this formula, one from our own calculations in space group P2_1/c. That structure has a formation energy of −1.465 eV per atom and 13.3 Å³ per atom, and is listed with 14 atoms in its primitive cell. On its own mesh of k-points, that structure's gap is 1.2 eV in r²SCAN (a full calculation may find another magnetic order, and a gap that differs by about 1 eV).", "The AgF in the mixture lies 20 meV per atom below a measured form, which is in space group Fm-3m (COD 9008598).", "The magnetic order is undecided, since the lowest states are too close to rank with confidence.", "It has no gap, as the valence and conduction bands overlap, by at least 0.12 eV."]}, "run_times": {"relaxation_and_ground_state": ["The learned potential PET-MAD, first guess at the structure, which DFT may not use (7 atoms): 15 s on 4 vCPUs (AMD EPYC).", "r²SCAN single point, 18 runs: from 7 s (7 atoms, 288 k-points, light settings) to 36 s (7 atoms, 384 k-points, spin-polarised, light settings) on 4 vCPUs, summing to 5.5 min.", "r²SCAN single point, 5 runs (spin-polarised, light settings): from 9 s (14 atoms, 150 k-points) to 28 s (28 atoms, 96 k-points) on 16 vCPUs (AMD EPYC), summing to 78 s.", "r²SCAN relaxation, 5 runs (spin-polarised): from 14 s (7 atoms, 936 k-points, 2 steps) to 83 s (28 atoms, 256 k-points, 5 steps) on 16 vCPUs (AMD EPYC), summing to 2.6 min.", "r²SCAN single point with band energies, 5 runs (7 atoms, 1,024 k-points, spin-polarised): from 11 s (bands at 64 k-points) to 23 s (bands at 624 k-points) on 16 vCPUs (AMD EPYC), summing to 87 s.", "Together these used 1.8 vCPU-hours."]}}